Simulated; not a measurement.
{"formula": "ZrMnPd14", "space_group": "P4/mmm", "property": "magnetocrystalline anisotropy and orbital moments", "method": {"name": "r²SCAN with spin–orbit coupling, in the projected form, by second variation, summed by tetrahedra", "program": "dft", "known_error": "On 20 ferromagnetic metals in our tests, given their measured structures and orders, it had the measured easy direction for 16 and the anisotropy constant within a factor of two for 10, but another order can reverse its sign. r²SCAN has no unique form for spins that can tilt. On 60 random magnets with small cells, in the DFT code but with smearing, older PAW data and coarser k-meshes, the spin–orbit part in its multicollinear form, which we trust less, differed from the projected form's by a median of 21%, and had the other sign for 6. In the projected form, second variation came within 10% of self-consistent runs for 56 of the 58 of those that had both."}, "notes": ["The anisotropy is for 0 K, and includes the dipolar energy. We haven't tested the orbital moments against measurements.", "An element's sites are numbered as they come in the structure.", "The remaining notes are on the crystal's structure and ground state.", "r²SCAN can give a metal moments that are too large, or that the real one lacks, and can choose the wrong order."], "caution": "Some of these results are doubtful; see the notes after them.", "structure": {"cell": {"a": 5.564, "c": 7.862}, "sites": [["Zr", "1a", 0, 0, 0], ["Mn", "1c", 0.5, 0.5, 0], ["Pd", "1b", 0, 0, 0.5], ["Pd", "1d", 0.5, 0.5, 0.5], ["Pd", "2e", 0, 0.5, 0.5], ["Pd", "2f", 0, 0.5, 0], ["Pd", "8r", 0.2505, 0.2505, 0.248]], "relaxed_in": "r²SCAN", "starting_structure": "a calculated one from the Alexandria database"}, "values": {"anisotropy_constant_MJ_per_m3": -0.0029, "anisotropy_energy_meV_per_magnetic_atom": -0.0044, "easy_plane_at_right_angles_to": "c", "direction_is_clear_of_the_k_point_error": false, "spin_magnetisation_T": 0.27, "orbital_moments_μB": {"spins along c": {"Zr": 0.0, "Mn": 0.014, "Pd1": -0.004, "Pd2": 0.022, "Pd3": 0.013, "Pd4": 0.006, "Pd5": 0.011}, "spins along [110]": {"Zr": 0.002, "Mn": 0.016, "Pd1": 0.002, "Pd2": 0.021, "Pd3": 0.02, "Pd4": 0.009, "Pd5": 0.01}}}, "ground_state": {"method": "r²SCAN", "program": "dft", "energy_above_hull_meV_per_atom": 24, "magnetic_order": "ferromagnetic", "kind_of_order_is_decided_in_this_method": false}, "notes_on_the_results": {"notes": ["Spin–orbit coupling is added to the collinear state by second variation. In r²SCAN the spin moments within atomic spheres are Zr −0.05, Mn 4.21, Pd2 0.10, Pd3 0.13, Pd4 0.12, Pd5 0.11 μB.", "The spins come out lying in the plane at right angles to c. Along c they cost 0.004 meV per magnetic atom more, so K = −0.0029 MJ/m³, to within about 0.0373 from the k-points and how they are summed. K is too near its error, so which direction is easier isn't settled.", "In meV per magnetic atom, the energy along [110] less that along c is made of +0.0058 from spin–orbit coupling in second variation with smearing, +0.0007 from removing the smearing and −0.0109 from the dipolar fields between the atoms (without a sample's shape). Half the change in each element's spin–orbit energy is Zr −0.0002, Mn −0.0598, Pd +0.1003. That splits what two elements cause together equally between them, and would add up to the first part if second order were exact. Here the shares add up to +0.0403, which is far from it, so they are at best a rough guide to which element causes the anisotropy.", "Orbital moments are means over a site's atoms, projected on orthogonalised (Löwdin) atomic orbitals, in second variation, and positive where parallel to the atom's spin.", "The anisotropy field 2|K|/M would be 0.0275 T, but no field, magnetic hardness or energy product is given as a value, since K's sign isn't settled.", "The elements' parts add up to far more than the first part, as second order isn't enough, so second variation may be far off a self-consistent result.", "The dipolar part is summed over the spin density of the run without spin–orbit coupling. It leaves out each atom's field on itself, taking an atom to be all the points that lie nearest to it.", "In its projected form, r²SCAN sees the spin density only along the direction that is being tested, so a tilt of the spins away from that direction has no exchange field.", "By the DFT code's own check, second variation's spin–orbit part may be off even in sign, through terms of higher order in the coupling or too coarse a k-mesh.", "The finest k-mesh has 1,960 points. The directions' energies are summed on it by tetrahedra, which have no smearing but converge more slowly with the k-mesh. The density, the spin and orbital moments and the elements' shares have a Gaussian smearing of 0.1 eV. The PAW data and the cutoff, of 528 eV, are the defaults of the DFT code.", "The remaining notes are on the crystal's structure and ground state.", "The magnetic order is undecided, since the lowest states are too close to rank with confidence."]}, "run_times": {"this_property": ["r²SCAN single point (16 atoms, 245 k-points, spin-polarised): 34 s on 8 vCPUs (Intel Xeon).", "NumPy and SciPy, dipolar sum over the spin density: 10 s on 8 vCPUs (Intel Xeon).", "r²SCAN single point with force-theorem magnetic anisotropy, continued from the converged state (16 atoms, 245 k-points, 1,960-point k-mesh for the non-self-consistent bands, spin-polarised): 7.4 min on 8 vCPUs (Intel Xeon).", "Together these used 65 vCPU-minutes."]}}